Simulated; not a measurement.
{"material": "amorphous Mo₆₅Ni₃₅", "nominal_atomic_percent": {"Mo": 65.0, "Ni": 35.0}, "how_its_cells_were_made": "The learned potential PET-MAD-S 1.6 cooled 6 melts of about 100 atoms (starting temperature 1800 to 2100 K) at 14 to 47 K/ps, with its pressure corrected to DFT's, to 45% of their starting temperature, and then to 300 K in a few ps. VASP, in r²SCAN at one k-point, without spin, then relaxed each glass's atoms and volume at 0 K. So fast a quench leaves more disorder than a real glass has, and the composition may really crystallise or unmix.", "cell": "Number 3 of 6. One cell's values scatter about the glass's.", "atoms_in_the_cell": {"Mo": 65, "Ni": 35}, "structure": {"method": "A learned potential's quench, relaxed in r²SCAN by VASP.", "cubic_cell_side_angstrom": 11.205, "positions_angstrom": {"Mo": [[4.14, 7.5, 4.53], [1.42, 8.84, 7.71], [1.51, 2.76, 0.58], [6.32, 4.79, 7.42], [7.26, 6.12, 1.01], [9.67, 9.54, 7.87], [8.53, 8.4, 5.72], [7.79, 8.03, 10.19], [8.21, 11.15, 2.11], [10.11, 7.38, 0.97], [3.29, 7.75, 9.47], [3.74, 2.39, 10.49], [10.44, 7.6, 9.54], [0.85, 9.57, 10.2], [10.68, 6.89, 6.75], [9.71, 6.5, 3.8], [1.08, 1.19, 9.48], [5.22, 10.62, 2.08], [3.5, 9.19, 0.44], [8.3, 5.38, 5.73], [7.07, 7.22, 3.87], [6.93, 9.13, 7.76], [3.19, 6.93, 1.99], [0.1, 8.89, 5.42], [10.52, 4.92, 8.14], [8.22, 6.64, 8.02], [5.19, 0.41, 8.2], [8.83, 1.3, 10.85], [9.53, 1.1, 7.8], [2.7, 5.34, 11.05], [7.33, 11.14, 6.24], [9.43, 4.98, 1.58], [5.3, 9.81, 5.12], [5.29, 5.61, 2.61], [2.99, 10.7, 9.29], [4.29, 8.96, 7.35], [9.83, 9.11, 3.1], [1.14, 10.94, 4.06], [9.74, 10.88, 5.12], [1.51, 2.56, 3.17], [2.4, 0.28, 1.04], [3.98, 6.31, 6.91], [2.88, 5.06, 4.33], [6.29, 1.14, 3.53], [8.46, 1.79, 4.75], [0.77, 0.1, 7.09], [4.56, 3.14, 3.99], [3.46, 4.0, 1.79], [5.16, 7.03, 11.16], [1.39, 6.28, 8.8], [3.59, 0.52, 3.94], [0.81, 5.15, 2.17], [1.15, 7.36, 3.46], [2.06, 4.56, 7.01], [2.36, 2.22, 5.54], [0.33, 4.57, 5.25], [10.0, 3.58, 3.65], [3.19, 2.17, 7.99], [6.09, 2.58, 9.56], [4.25, 4.8, 9.03], [7.55, 11.05, 9.31], [9.48, 9.86, 0.16], [10.52, 0.9, 2.64], [10.38, 3.01, 9.82], [0.85, 9.5, 1.74]], "Ni": [[6.8, 10.04, 0.28], [1.63, 3.74, 9.38], [4.83, 0.19, 10.9], [6.77, 5.33, 9.82], [7.81, 8.47, 1.72], [11.08, 1.84, 5.19], [5.35, 9.32, 9.72], [3.12, 9.37, 2.99], [6.16, 3.33, 2.0], [0.46, 2.66, 7.42], [1.81, 6.94, 5.87], [5.27, 4.42, 0.14], [7.16, 2.12, 7.38], [10.44, 2.89, 1.09], [5.58, 5.36, 5.03], [8.29, 3.73, 8.73], [8.31, 2.46, 2.17], [9.39, 3.29, 6.48], [7.78, 3.59, 0.03], [4.36, 3.75, 6.4], [5.69, 7.09, 8.66], [6.59, 1.39, 0.7], [7.38, 9.8, 3.88], [5.07, 1.39, 5.9], [7.58, 4.68, 3.43], [6.68, 3.28, 5.36], [11.13, 0.5, 0.28], [2.58, 9.24, 5.33], [6.24, 7.3, 6.25], [1.31, 7.38, 0.24], [9.04, 5.57, 10.3], [3.23, 11.14, 6.55], [4.33, 1.7, 1.73], [0.14, 5.17, 10.86], [5.42, 8.29, 2.31]]}}, "density": {"method": "The volume that VASP's r²SCAN gave after the learned potential's quench.", "known_error": "Against 31 measured amorphous metals it was 3% high on average, and its root-mean-square error in a change was 9%.", "g_per_cm3": 9.79}, "resistivity": {"method": "Calculated by the Kubo–Greenwood formula, in r²SCAN without spin, by our plane-wave PAW DFT code, at 500 eV on a shifted 3×3×3 mesh. The formula's delta function is broadened to a half-width of 0.1 eV at 1/e of its height. The conductivity is averaged over the axes. The structure is VASP's relaxed one, with no thermal motion, so the temperature enters only by the Fermi function. Spin–orbit coupling, localisation beyond the cell, and a real sample's impurities, voids and surfaces are left out.", "known_error": "It narrowly missed our bar on 93 measured amorphous metals with under 40% of Mn, Fe and Co. It was about 10% low on average, and the root-mean-square error of the logarithm was 26% (32% among films), against 53% for one constant. By a split made afterwards, the 71 that are based on transition metals give 21% against 28%, with 83% of clearly different pairs in the right order, where our bar is 85%. All ten that measure over 300 µΩ cm came out at 0.4 to 0.7 of that. Only one of the 93 held nitrogen, and none was a boride or phosphide of an early transition metal.", "at_300_k_microohm_cm": 110.0, "at_other_broadenings_microohm_cm": {"0.05 eV": 111.0, "0.2 eV": 107.0, "0.4 eV": 104.0}, "notes_on_the_results": {"cautions": ["Among the checked alloys that were calculated at 100 to 200 µΩ cm, one constant did as well as this method (22%), so a small difference from another such alloy may not be real."]}}, "density_of_states": {"method": "Our sums over the same levels, in r²SCAN without spin, by our plane-wave PAW DFT code, each broadened by exp(−x²/s²) with s = 0.15 eV, and counting both spins.", "known_error": "It wasn't checked against measurements. A measured Sommerfeld coefficient is larger than the bare one, by the electrons' coupling to vibrations and spins.", "at_the_fermi_level_per_ev_and_atom": 0.9}, "run_times": ["r²SCAN ground state and Kubo–Greenwood sums in our DFT code (100 atoms): 417 s on 16 vCPUs (AMD EPYC)."]}